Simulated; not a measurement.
{"title": "H• breaking the Si–Ge dimer bond of (*Ge)₂(*GeCl)SiCl, from the Si side, on Si₀.₅Ge₀.₅(100)-(2×1), with one Cl on each dimer atom, at site 4", "sort": "a radical's attack on a dimer bond", "process": "chemical etching, by neutral molecules or atoms in a vacuum, with no ions, light or solvent", "equation": "(*Ge)₂(*GeCl)SiCl + H(g) → (*Ge)₂SiHCl + *GeCl•", "notation": "A star marks an atom that is bound to the rest of the solid, a dot a dangling bond, and (g) one molecule or atom in the gas.", "surface": "Si₀.₅Ge₀.₅(100)-(2×1), with one Cl on each dimer atom.", "molecules": ["H, hydrogen atom"], "series": [{"series": "A radical breaks one of a surface atom's bonds (the surface: Si₀.₅Ge₀.₅(100)-(2×1), with one Cl on each dimer atom; the site: 4; the bond: to *GeCl (a dimer bond); the atom's end groups: Cl; the atom's bonds to the solid: 3; the atom that the radical attacks: the reacting one)", "what_changes": "the etchant", "here": "H"}, {"series": "A radical breaks one of a surface atom's bonds (the etchant: H; the surface: Si₀.₅Ge₀.₅(100)-(2×1), with one Cl on each dimer atom; the site: 4; the atom's end groups: Cl; the atom's bonds to the solid: 3; the atom that the radical attacks: the reacting one; the kind of bond: one to the solid)", "what_changes": "the bond", "here": "to *GeCl (a dimer bond)"}, {"series": "A radical breaks one of a surface atom's bonds (the etchant: H; the atom's end groups: Cl; the atom's bonds to the solid: 3; the atom that the radical attacks: the reacting one; the kind of bond: one to the solid)", "what_changes": "the surface and its site, and where an atom has unlike bonds the one that breaks", "here": "Si₀.₅Ge₀.₅(100)-(2×1), with one Cl on each dimer atom; site 4; (*Ge)₂(*GeCl)SiCl; bond to *GeCl (a dimer bond)"}, {"series": "A radical breaks one of a surface atom's bonds (the etchant: H; the surface: Si₀.₅Ge₀.₅(100)-(2×1), with one Cl on each dimer atom; the site: 4; the atom's end groups at first: Cl; the atom that the radical attacks: the reacting one; the kind of bond: one to the solid; the earlier steps' gas: Cl₂)", "what_changes": "the number of earlier steps on that atom, and where an atom has unlike bonds the one that breaks", "here": "0, (*Ge)₂(*GeCl)SiCl, bond to *GeCl (a dimer bond)"}, {"series": "A radical breaks one of a surface atom's bonds (the etchant: H; the surface: Si₀.₅Ge₀.₅(100)-(2×1), with one X on each dimer atom; the site: atom 53, (*Ge)₂(*GeX)SiX; the bond: to *GeX (a dimer bond); the atom's end groups: X; the atom's bonds to the solid: 3; the atom that the radical attacks: the reacting one)", "what_changes": "the halogen X", "here": "Cl"}], "method": {"slab": "The slab was cut from the bulk crystal, with 7 atomic layers and an H-capped back. The lowest 2 layers and their H are held. For this record DFT relaxed all but the 32 held atoms of the slab's 80 (Ge₂₈Si₂₈H₁₆Cl₈), in a periodic cell of 11.07 by 11.07 Å at 90° (1.22 nm²) that is 27.5 Å high. The cell's sides and the held atoms' places were set beforehand, with our DFT code, another plane-wave PAW code.", "dft": "Plane-wave PAW DFT in VASP 6.6.1, with a cutoff of 500 eV, a 2×2 mesh of k-points shifted from Γ by 0.5 and 0.5 of a step, Gaussian smearing of 0.01 eV and a dipole correction. Each gas is one molecule in a box, at the same cutoff. The PAW datasets are VASP's Cl_h, Ge_GW, Ge_d, H_GW and Si, whose projectors are applied in real space on slabs. Of an element's two, the one with the d shell as valence is for its atoms in the bonds that the search named, those that leave, those bound to N, O or F before the step, and a gas's. Structures were converged on r²SCAN+rVV10's own forces, to 0.03 eV/Å unless a doubt says otherwise, by our optimiser, in which a learned potential only chooses the next point. Each energy is then a single point from a fresh start, with its total moment held at a whole number. Where a closed shell on a slab had orbitals that polarise easily, or a narrow gap, a start with opposed moments was tried too, and a triplet if that won, if the gap was narrow or, in r²SCAN+rVV10, if one atom had filled and empty levels close together. A molecule with a small gap was tried at other total moments. Other methods began from r²SCAN+rVV10's moments, and on a slab kept an open shell's total. The lowest state is given, and that search can miss a lower one. The values in HSE06-D3(BJ), rev-vdW-DF2 and RPBE are such single points on r²SCAN+rVV10's structures, and not those methods' own minima or saddles. RPBE has no dispersion term, so can put a state that dispersion binds, as it does a large adsorbed molecule, far too high. Short launches in RPBE start each run, seed its spins, and print the charges of r²SCAN+rVV10's orbitals, which they then hold still. Their energies and forces, of which VASP can warn, aren't used. HSE06's exact exchange is on VASP's coarser grid (PRECFOCK = Fast), which by an estimate puts about 1% of such cases off by 0.02 to 0.05 eV, or over 10% of a small value.", "search": "Paths were searched with the potential PET-MAD (PET-MAD-S 1.6, learned from r²SCAN without spin), with D3(BJ) added. From 1 choice of reacting atoms it relaxed 80 poses with the bonds half made, tried to climb from 3 of them to saddles, and drove the bonds from 26 other starts, and found 0 paths. The lowest paths, if any, were then tried in DFT. A lower path, or another reaction altogether, may exist. Any barrier between the gas and the path's start wasn't searched for in DFT. Beside those counts, a second search from 24 new starts, with another learned potential, offered DFT no further path. Paths that begin after some other reaction were refused. The lowest product was also sought by a second search, from new starts. Products with no other broken bond were also sought from every side of the bond. The searches for paths gave DFT none of this step. In a further try DFT led the etchant to the bond along 5 open lines, which PET-MAD had helped to choose. On a line, one of the etchant's atoms was held near points 0.2 Å apart while the rest relaxed roughly, and was then let go. Saddles were sought freely from the humps of any line that ended as asked. Of 5 starts, 2 gave the step's new bonds with no other change, and 3 took the etchant to another atom or bond. On 1 line of the former, the saddle that was found led elsewhere. The path that is given came from that try.", "clusters": "A value “on a cluster” is the slab's in HSE06-D3(BJ), plus the named method's less HSE06-D3(BJ)'s on H13Cl2Ge5Si4, which is cut from each structure around the reacting atoms, with H on its 12 cut bonds. A gas is its own cluster. Those runs are PySCF's, all-electron and scalar-relativistic (X2C), with density fitting and no counterpoise correction. The functionals are in x2c-TZVPPall with added diffuse functions, and the VV10 and rVV10 terms are evaluated on densities that were converged without them. Whatever the cluster leaves out, such as most of a molecule's binding by dispersion, stays the hybrid's. As a test of the cut, the change from r²SCAN+rVV10 to HSE06-D3(BJ) in the reaction energy differs by 0.01 eV between cluster and slab, or 0% of that value. In six steps of deposition, ωB97M-V's values on a cluster lay a mean 0.07 eV (6%) from its values on the whole slab in our DFT code, mostly binding more, and 0.19 eV (25%) for one adsorption.", "zero_point_terms": "They are harmonic, from the vibrations of 9 atoms at and around the reacting bonds, with all the others held. DFT's are from central differences of 0.03 Å, which soften the turning of an X–H, so that a free H₂'s or HF's reads up to about 200i cm⁻¹. "}, "known_errors": ["For five abstractions of H from silanes and germane by H or Br atoms in the gas, whose measured activation energies are 0.03 to 0.22 eV, r²SCAN+rVV10 and HSE06-D3(BJ) gave no barrier, and CCSD(T) on r²SCAN+rVV10's paths was 67% too low, so all missed our mark. The highest step of one atom's removal didn't predict the measured activation energies of eight whole etches of Si and SiO₂, and missed our mark. Three of those, all by halogens or their atoms, had a stage for which no path to a stable product was found, and the other five were off by 0.8 eV on average (about 80%). These checks, and any counts of repeated searches, are from calculations in our DFT code, another code. The quickest 26 of 28 steps that were searched afresh in both codes had the same sort of outcome, though in one a search found only a part of the path. Their r²SCAN+rVV10 barriers and other energies differed by a mean 0.018 eV (under 2%), and by at most 0.05 eV but for two reaction energies (0.13 and 0.28 eV), whose searches probably found different products. The other 2 weren't compared.", "In a random 44 steps with a whole barrier, a harder search from another seed moved that by a mean 0.04 eV (3%), and lowered no highest saddle by over 0.05 eV, but in two it found only a barrier 0.3 or 0.5 eV (5 or 48%) higher. Of eight with a partial or stray path, it lowered one by 1.05 eV (75% of those barriers' mean). Of 11 with no barrier, it gave a saddle in one. ", "Energies are electronic ones, extrapolated to no smearing, with no zero-point, thermal or entropy terms and no spin–orbit coupling. They hold for this slab and coverage, and the slab's size wasn't varied for this case."], "doubts": ["Semilocal DFT spreads an unpaired electron too widely, which usually lowers a radical's barriers, and can remove them.", "The alloy is one random arrangement, with each layer half Ge and every dimer Si–Ge, whereas Ge gathers at a real face."], "reacting_bonds": {"mechanism_searched": "The radical binds to the reacting Si atom, and the bond parts. An attack on the bond's other atom is another step.", "site_and_mechanism": "directly", "bonds_to_form": ["Si53–H81"], "bonds_to_break": ["Si53–Ge50"]}, "outcome": "No barrier was found along this path. DFT followed it to the reacted state. It starts 0.07 eV below the reactants apart, with the gas's nearest atom 3.0 Å from one of the surface's. The etchant was led in along one line, and was let go 1.9 Å from the atom at which it was aimed. From any point to a later one the energy rose by no more than 0.01 eV. A free etchant may well be drawn to another atom first.", "values": [{"quantity": "barrier from the path's start to its end", "definition": "No saddle was found, in r²SCAN+rVV10. The other methods didn't test that.", "eV": {"r²SCAN+rVV10": 0.0}}, {"quantity": "reaction energy", "definition": "The energy of the path's end less that of the reactants apart. It's negative where the step releases energy. The product is the minimum in which this path ends, and may not be the lowest.", "eV": {"r²SCAN+rVV10": -1.5, "HSE06-D3(BJ)": -1.41, "rev-vdW-DF2": -1.57, "RPBE": -1.2, "ωB97M-V on a cluster": -1.56}, "agreement": "The slab's 3 methods with dispersion agree on the sign, and span 0.16 eV, or 11% of r²SCAN+rVV10's value. RPBE, without dispersion, has the same sign as r²SCAN+rVV10.", "zero_point_term_to_add_eV": {"r²SCAN+rVV10": 0.21}}], "notes": ["A separate search over sites and conformers found no product of this equation alone that lies more than 0.05 eV below this path's."], "states": {"about": "All of these are r²SCAN+rVV10's, unless a key names another method. An atom's number is its place in the cell, and a bonded neighbour is any atom within about 1.3 times the sum of the covalent radii, which at a saddle can be a mere contact. Energies count from the surface before the step, with any arriving gas far away. Stiff vibrations are the harmonic ones above 1300 cm⁻¹, of the atoms around the reacting bonds alone. An atom's moment is that within its Voronoi cell. A slab's gap and edges are those of the whole thin slab at its k-points, surface states and underside included, so they aren't the material's own. Those points omit Γ, so they can overstate even the slab's gap, and serve only to compare states. The dipole is the whole cell's, and is positive where its positive end is on top. Bader's charges are left out where their basins were doubtful, and on a slab with covalent bonds between like atoms, where their signs can mislead. Hirshfeld's are on another scale, and are usually several times smaller. ", "in_order": [{"state": "the surface before the step", "is": "a minimum", "lengths_Å": {"Si53–Ge50": 2.46}, "bonded_neighbours_Å": {"Ge50": "Cl74 2.16, Si47 2.40, Si42 2.41, Si53 2.46", "Si53": "Cl77 2.04, Ge46 2.38, Ge45 2.39, Ge50 2.46"}, "hirshfeld_charges_e": {"Ge50": 0.1, "Si53": 0.11}, "gap_eV": {"r²SCAN+rVV10": 1.48, "HSE06-D3(BJ)": 1.89}, "band_edges_from_the_vacuum_eV": {"r²SCAN+rVV10": {"highest_filled": -6.3, "lowest_empty": -4.82}, "HSE06-D3(BJ)": {"highest_filled": -6.59, "lowest_empty": -4.69}}, "dipole_e_Å": -0.9}, {"state": "the arriving gas", "is": "an atom of H", "bonded_neighbours_Å": {"H81": "none"}, "hirshfeld_charges_e": {"H81": 0.0}, "moments_muB": {"molecule": 1.0, "H81": 1.0}}, {"state": "the path's start", "is": "no minimum, but the outer end of the line along which the etchant was led", "energy_eV": -0.07, "lengths_Å": {"Si53–H81": 4.5, "Si53–Ge50": 2.46}}, {"state": "the path's end", "is": "a minimum", "energy_eV": -1.5, "lengths_Å": {"Si53–H81": 1.49, "Si53–Ge50": 3.71}, "stiff_vibrations_per_cm": [2200], "bonded_neighbours_Å": {"Ge50": "Cl74 2.16, Si47 2.38, Si42 2.39", "Si53": "H81 1.49, Cl77 2.06, Ge46 2.38, Ge45 2.39", "H81": "Si53 1.49"}, "hirshfeld_charges_e": {"Ge50": 0.12, "Si53": 0.16, "H81": -0.08}, "moments_muB": {"cell": 1.0, "Ge50": 0.51}, "gap_eV": {"r²SCAN+rVV10": 0.94, "HSE06-D3(BJ)": 1.35}, "dipole_e_Å": -0.86}]}, "structures": {"about": "Positions in Å of the reacting groups and the atoms that hold them, with the vacuum along +z. The minima and saddles are r²SCAN+rVV10's. The slab is periodic in its plane, so two bonded atoms may be printed a cell apart.", "the path's start": "Si42 6.97 6.85 13.85; Ge45 9.65 4.23 13.86; Ge46 12.36 6.96 13.92; Si47 9.77 9.63 13.89; Ge50 8.81 7.78 15.09; Si53 10.55 6.04 15.15; Cl74 8.26 8.31 17.11; Cl77 11.01 5.54 17.07; H81 13.71 5.46 18.31", "the path's end": "Si42 6.94 6.86 13.84; Ge45 9.67 4.21 13.87; Ge46 12.36 6.95 13.94; Si47 9.76 9.67 13.89; Ge50 8.61 7.99 15.12; Si53 11.22 5.36 15.28; Cl74 7.76 8.83 16.92; Cl77 10.44 6.06 17.05; H81 12.24 4.34 15.66"}, "run_times": ["search for the step's paths with the learned potential PET-MAD and D3(BJ), 2 runs (81 atoms): 1,025 to 1,316 s each on 16 vCPUs (AMD EPYC).", "starts for a second search with the learned potential PET-MAD and D3(BJ), 2 runs (81 atoms): 123 to 179 s each on 8 vCPUs (AMD EPYC).", "searches for saddles and their ends with a learned potential, and not DFT, 2 runs (81 atoms): 31 to 50 s each on one shared H100.", "search for the lowest product with the learned potential PET-MAD and D3(BJ), 2 runs (81 atoms): 160 to 164 s each on 16 vCPUs (AMD EPYC).", "search for open lines to the bond with the learned potential PET-MAD and D3(BJ) (81 atoms): 292 s on 16 vCPUs (AMD EPYC).", "first guesses at the step's saddles with the learned potential PET-MAD and D3(BJ) (81 atoms): 192 s on 16 vCPUs (AMD EPYC).", "relaxations with a learned potential, and not DFT (81 atoms): 34 s on one shared H100.", "checks of the proposed structures with the learned potential PET-MAD and D3(BJ) (81 atoms): 26 s on 8 vCPUs (AMD EPYC).", "search for an intact product with the learned potential PET-MAD and D3(BJ) (81 atoms): 314 s on 16 vCPUs (AMD EPYC).", "single points of a molecule or a capped cluster in HSE06-D3(BJ), ωB97M-V, r²SCAN+rVV10, in a triple-zeta basis, in PySCF, 2 runs (23 to 24 atoms): 324 to 996 s each on 16 vCPUs (AMD EPYC).", "single points of a molecule or a capped cluster in HSE06-D3(BJ), ωB97M-V, r²SCAN+rVV10, in a triple-zeta basis, in PySCF (1 atoms): 7 s on 8 vCPUs (Intel Xeon)."]}